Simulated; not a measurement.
{"formula": "PtP2O7", "space_group": "P-1", "property": "elastic stiffness", "method": {"name": "r²SCAN, from the stresses under strains of about 1% with the atoms relaxed, at 0 K", "program": "dft", "known_error": "In our tests of r²SCAN on semiconductors and insulators without moments, the bulk modulus was typically 6% from the measured one (167 crystals), and the shear modulus 4%, mostly too high (57)."}, "notes": ["The constants are the independent ones, in Voigt's notation, with x along a and y in the plane of a and b.", "The first three moduli are a polycrystal's, as Hill's means of Reuss's and Voigt's bounds, and they give the sound speeds and the Debye temperature. The hydrostatic bulk modulus is a single crystal's, in the limit of zero pressure. The minimum conductivity is Cahill's estimate of what vibrations alone would carry in the same solid fully disordered, at high temperature, and isn't the crystal's.", "An elastically stable crystal can still have unstable vibrations.", "The values leave out spin–orbit coupling.", "The remaining notes are on the crystal's structure and ground state.", "In our tests on compounds of Rh, Ir, Pd, Pt or Au with oxygen or a halogen, the gap in r²SCAN was typically 30 to 50% narrower than HSE06's, which may itself be too wide."], "caution": "Some of these results are doubtful; see the notes after them.", "values": {"bulk_modulus_GPa": 78.1, "shear_modulus_GPa": 43.1, "young_modulus_GPa": 109, "poisson_ratio": 0.27, "elastically_stable": true, "elastic_constants_GPa": {"C11": 156, "C12": 60.1, "C13": 77.2, "C22": 115, "C23": 73.3, "C33": 127, "C44": 79.0, "C55": 80.6, "C66": 41.1, "C14": 6.0, "C15": 15.0, "C16": -31.1, "C24": -1.9, "C25": 24.2, "C26": -23.7, "C34": 2.8, "C35": -4.4, "C36": -30.1, "C45": -39.9, "C46": -11.1, "C56": 9.2}, "density_g_per_cm3": 4.96, "hydrostatic_bulk_modulus_GPa": 65.3, "bulk_modulus_bounds_GPa": [65.3, 91.0], "shear_modulus_bounds_GPa": [33.5, 52.6], "universal_anisotropy_index": 3.2, "bulk_over_shear_modulus": 1.81, "young_moduli_along_x_y_z_GPa": [96.5, 59.7, 60.1], "linear_compressibilities_along_x_y_z_per_TPa": [4.63, 7.52, 3.16], "longitudinal_sound_speed_km_per_s": 5.23, "transverse_sound_speed_km_per_s": 2.95, "mean_sound_speed_km_per_s": 3.28, "debye_temperature_K": 422, "minimum_lattice_thermal_conductivity_W_per_m_K": 1.2}, "measured": ["Measured on PtP2O7 (phase not stated): density 4.85 g/cm³."], "structure": {"cell": {"a": 4.744, "b": 6.844, "c": 7.981, "alpha": 91.67, "beta": 91.98, "gamma": 107.39}, "sites": [["Pt", "1a", 0, 0, 0], ["Pt", "1h", 0.5, 0.5, 0.5], ["P", "2i", 0.0436, 0.6476, 0.2674], ["P", "2i", 0.3832, 0.7496, 0.8117], ["O", "2i", 0.107, 0.3271, 0.571], ["O", "2i", 0.1435, 0.8393, 0.1673], ["O", "2i", 0.18, 0.5245, 0.8514], ["O", "2i", 0.1957, 0.8958, 0.815], ["O", "2i", 0.323, 0.5843, 0.2967], ["O", "2i", 0.3767, 0.2216, 0.0497], ["O", "2i", 0.481, 0.7484, 0.6312]], "relaxed_in": "r²SCAN", "starting_structure": "a calculated one from the Open Quantum Materials Database"}, "ground_state": {"method": "r²SCAN", "program": "dft", "energy_above_hull_meV_per_atom": 0, "magnetic_order": "none"}, "notes_on_the_results": {"notes": ["The crystal is so anisotropic that its polycrystal's moduli are only a rough guide."]}, "run_times": {"this_property": ["r²SCAN relaxation in a fixed cell for the elastic constants, 13 runs (20 atoms, 72 k-points): from 12 s (2 steps) to 25 s (6 steps) on 16 vCPUs (AMD EPYC), summing to 4.2 min."]}}